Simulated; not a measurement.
{"formula": "NiO", "space_group": "Fm-3m", "property": "the electronic and static permittivities, Born charges and optical vibrations at Γ", "method": {"name": "the dielectric response, starting from the crystal as relaxed in PBE+D3", "program": "our DFT code", "run_in": "PBE+D3", "as_run": ["Our DFT code calculated the response to a field and the vibrations at Γ by perturbation theory in PBE+D3, for the relaxed crystal, in its magnetic order and averaged over that order's domains."], "by_quantity": ["birefringence: PBE+D3, of the electrons alone, at long wavelengths; in size", "refractive index: PBE+D3, of the electrons alone, at long wavelengths"], "in_general": "Perturbation theory gives the electronic permittivity and, except in most magnets, the Born charges. Where it can't take the ground state's functional, another stands in. Harmonic vibrations give the ions' part. Against measurements, r²SCAN's electronic permittivity was typically 5% off (HSE06's 2%), at worst 31% high or 66% low, and the top frequency 3%. Across 120 crystals, r²SCAN's static permittivity was typically 4% off below 20, and 21% above. Our DFT code gives the electrons' response and force constants. A repeat uses VASP. Our own scripts take slopes where runs give only forces or Berry phases, impose symmetry and sum rules, find the modes, and apply Gonze and Lee's formulas.", "caveats": ["In our tests r²SCAN's ε∞ was 7% above measurement in GaAs, but 29% in Cu₂O, whose band edge has d states."]}, "notes": ["Our DFT code calculated the response to a field and the vibrations at Γ by perturbation theory in PBE+D3, for the relaxed crystal, in its magnetic order and averaged over that order's domains."], "caution": "Some of these results are doubtful; see the notes after them.", "structure": {"cell": {"a": 4.17}, "sites": [["Ni", "4a", 0, 0, 0], ["O", "4b", 0.5, 0.5, 0.5]], "relaxed_in": "PBE+D3", "starting_structure": "a measured one from the Crystallography Open Database"}, "values": {"electronic_permittivity": 17.13, "static_permittivity": 27.0, "refractive_index": 4.139, "birefringence": 0, "lowest_optical_vibration_at_Γ_in_cm⁻¹": 345, "highest_vibration_at_Γ_without_the_longitudinal_shift_in_cm⁻¹": 345, "highest_vibration_at_Γ_with_the_longitudinal_shift_in_cm⁻¹": 434}, "notes_on_the_results": {"notes": ["Electronic permittivity ε∞, with the ions held: 17.13. Well below the gap and above the vibrations, the mean gives a refractive index of 4.139. In PBE+D3, whose gaps are usually too narrow, the least direct gap is only 1.13 eV, so the index and the figures that follow from it may be too large. In our tests r²SCAN's ε∞ was 7% above measurement in GaAs, but 29% in Cu₂O, whose band edge has d states.", "Born charges in e, as means over directions: Ni +2.33, O −2.33.", "Static permittivity, with the ions free and the cell held: 27.0. The ions' part comes from the vibration at 345 cm⁻¹, whose kinetic energy is 79% O and 21% Ni.", "Optical vibrations at Γ, without the longitudinal shift, in cm⁻¹: 345* (×3). Those marked * are infrared-active. With the field that a long polar wave brings, the highest frequency in any direction is 434 cm⁻¹."], "on_the_method": {"caveats": ["In PBE+D3, whose gaps are usually too narrow, the least direct gap is only 1.13 eV, so the index and the figures that follow from it may be too large.", "D3's coefficients change steeply with this crystal's size, which may have given it a false cell, energy, modulus or magnetic order."]}}, "run_times": {"this_calculation": ["Our DFT code, PBE+D3 DFPT Γ-point phonons, permittivity and Born charges with their ground state (4 atoms, 784 k-points, 784-point k-mesh for the field's response in a reduced basis, spin-polarised): 84 s on 16 vCPUs (Intel Xeon)."]}}